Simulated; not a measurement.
{"formula": "C9H10NO12Pr", "space_group": "P-1", "property": "orbital make-up of the electronic states", "method": {"name": "r²SCAN+rVV10, with Löwdin's projections of the states", "program": "our DFT code", "known_error": "In our tests on 61 crystals, our DFT code and VASP agreed within 0.05 eV on a centre and 1 point on a share nine times in ten, but another choice of orbitals often changes a share by 10 to 60% of itself, and typically moves a centre by 0.1 eV, or by 0.3 for an early metal's d and 0.7 for a metal's p."}, "notes": ["Our DFT code projects the states on free atoms' orbitals, made orthogonal by Löwdin's method, and our own script averages over energy, so counts and shares are approximate.", "A shell's centre is the mean energy of the middle 80% of its filled states, over all its element's atoms, and its marks are the means around their 10% and 90% points. Its count includes its share of the bonds, so a formally empty shell has one too.", "What a shell has below the lowest energy that is counted, as in the 2s bands of N, O and F, is left out, so its count can be short.", "Energies are from the valence-band top, and states are counted down to −12 eV. A shell may have gaps between its marks, so its centre is a mean and needn't be a level. Weight in a distant band can pull a mark far out, and the centre too.", "The shares of the highest filled and the lowest empty state are means over any states that are degenerate with them. Those within 0.3 eV can differ, since a flatter band nearby can outweigh that state.", "The rest of the states lies in shells that aren't named, such as most elements' outer s, or in no orbital, as between the atoms. Most metals' empty p shells aren't projected on, so their neighbours' counts and shares take in part of that weight.", "The d shell of Pr is wide enough to take in part of the neighbours' states, so its weight in the filled states can be too high.", "The remaining notes are on the crystal's structure and ground state.", "Pr is calculated as trivalent, with its 4f electrons held in the core, so their moment and levels are left out. Its PAW file is pslibrary's, regenerated with an added f projector that was set by agreement with VASP.", "Pr's filled 4f level can really lie above the anions' bands, and narrow the gap greatly.", "The gap in r²SCAN+rVV10 is usually too narrow, unless a real 4f level lies inside it."], "values": {"filled_shells": {"N 2p": {"electrons_per_atom": 3.3, "centre_eV": -3.62, "lower_mark_eV": -7.9, "upper_mark_eV": -0.9}, "H 1s": {"electrons_per_atom": 0.4, "centre_eV": -6.5, "lower_mark_eV": -8.8, "upper_mark_eV": -3.8}, "Pr 5d": {"electrons_per_atom": 1.1, "centre_eV": -3.61, "lower_mark_eV": -7.0, "upper_mark_eV": -0.9}, "C 2p": {"electrons_per_atom": 2.2, "centre_eV": -5.22, "lower_mark_eV": -9.7, "upper_mark_eV": -1.0}, "O 2p": {"electrons_per_atom": 4.8, "centre_eV": -3.21, "lower_mark_eV": -7.1, "upper_mark_eV": -0.6}}, "shares_within_0.3_eV_of_the_valence_band_top_percent": {"O 2p": 79, "C 2p": 14, "N 2p": 3, "Pr 5d": 1, "the rest": 3}, "shares_within_0.3_eV_of_the_conduction_band_bottom_percent": {"C 2p": 65, "O 2p": 16, "N 2p": 14, "Pr 5d": 1, "the rest": 3}, "shares_of_the_highest_filled_state_percent": {"O 2p": 78, "C 2p": 10, "N 2p": 6, "Pr 5d": 1, "the rest": 5}, "shares_of_the_lowest_empty_state_percent": {"C 2p": 64, "N 2p": 16, "O 2p": 15, "Pr 5d": 1, "H 1s": 1, "the rest": 4}}, "structure": {"cell": {"a": 8.209, "b": 8.991, "c": 9.444, "alpha": 97.12, "beta": 115.68, "gamma": 94.09}, "sites": [["N", "2i", 0.2253, 0.0802, 0.4716], ["H", "2i", 0.0837, 0.7336, 0.0548], ["H", "2i", 0.0962, 0.3181, 0.9404], ["H", "2i", 0.1132, 0.5078, 0.6779], ["H", "2i", 0.2278, 0.5988, 0.8515], ["H", "2i", 0.3223, 0.7612, 0.7183], ["H", "2i", 0.3187, 0.0693, 0.0739], ["H", "2i", 0.3939, 0.7149, 0.0998], ["H", "2i", 0.4012, 0.4763, 0.1504], ["H", "2i", 0.4846, 0.4979, 0.331], ["H", "2i", 0.4573, 0.3441, 0.9421], ["Pr", "2i", 0.1714, 0.3028, 0.3052], ["C", "2i", 0.1705, 0.2518, 0.6577], ["C", "2i", 0.2157, 0.0996, 0.6094], ["C", "2i", 0.2241, 0.9931, 0.8512], ["C", "2i", 0.2508, 0.9861, 0.7035], ["C", "2i", 0.2724, 0.9529, 0.4208], ["C", "2i", 0.2878, 0.9488, 0.2679], ["C", "2i", 0.2972, 0.8523, 0.6499], ["C", "2i", 0.3097, 0.8338, 0.5066], ["C", "2i", 0.3532, 0.6836, 0.4515], ["O", "2i", 0.0422, 0.312, 0.0138], ["O", "2i", 0.0921, 0.9144, 0.8463], ["O", "2i", 0.1218, 0.6, 0.7498], ["O", "2i", 0.1739, 0.2784, 0.7915], ["O", "2i", 0.1385, 0.3426, 0.5593], ["O", "2i", 0.2226, 0.5791, 0.3929], ["O", "2i", 0.2847, 0.0739, 0.2176], ["O", "2i", 0.3052, 0.8261, 0.2027], ["O", "2i", 0.3498, 0.0758, 0.9797], ["O", "2i", 0.4193, 0.6279, 0.043], ["O", "2i", 0.4201, 0.4187, 0.2365], ["O", "2i", 0.4854, 0.33, 0.5247]], "relaxed_in": "r²SCAN+rVV10", "starting_structure": "a measured one from the Crystallography Open Database"}, "ground_state": {"method": "r²SCAN+rVV10", "program": "our DFT code", "energy_above_hull_meV_per_atom": 105, "magnetic_order_without_4f_moments": "none"}, "run_times": {"this_property": ["Our DFT code, r²SCAN+rVV10 single point with density of states (66 atoms, 36 k-points, 392-point k-mesh for the density of states): 3.5 min on 16 vCPUs (AMD EPYC)."]}}